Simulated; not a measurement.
{"formula": "CaZn2(PO4)2", "space_group": "P-1", "property": "band gap under pressure", "method": {"name": "r²SCAN, from cells of slightly less and more volume with the shape and atoms relaxed, at 0 K", "program": "dft", "known_error": "In our tests of r²SCAN on nine mostly stiff crystals without moments, the gap's dE/d ln V was on average 1.0 eV from the measured one and its dE/dP 7 meV per GPa, though a soft crystal's error per GPa can be many times that."}, "notes": ["The remaining notes are on the crystal's structure and ground state.", "The gap in r²SCAN is typically 20 to 30% too narrow, by our tests."], "structure": {"cell": {"a": 4.963, "b": 8.411, "c": 8.955, "alpha": 113.74, "beta": 102.32, "gamma": 94.29}, "sites": [["Ca", "2i", 0.2236, 0.2319, 0.0552], ["Zn", "2i", 0.1631, 0.4213, 0.7156], ["Zn", "2i", 0.3795, 0.11, 0.4134], ["P", "2i", 0.1101, 0.7802, 0.6932], ["P", "2i", 0.3144, 0.7071, 0.1785], ["O", "2i", -0.0073, 0.6697, 0.1471], ["O", "2i", 0.0094, 0.3857, 0.293], ["O", "2i", 0.0405, 0.9395, 0.8299], ["O", "2i", 0.0588, 0.2259, 0.4792], ["O", "2i", 0.3793, 0.7539, 0.0425], ["O", "2i", 0.4243, 0.7876, 0.7025], ["O", "2i", 0.4352, 0.8674, 0.3556], ["O", "2i", 0.4365, 0.5495, 0.1948]], "relaxed_in": "r²SCAN", "starting_structure": "a calculated one from the Materials Project"}, "values": {"gap_slope_with_pressure_meV_per_GPa": 48.1, "gap_slope_with_log_volume_eV": -3.16, "least_direct_gap_slope_with_log_volume_eV": -3.6, "hydrostatic_bulk_modulus_GPa": 65.7}, "ground_state": {"method": "r²SCAN", "program": "dft", "energy_above_hull_meV_per_atom": 0, "band_gap_eV": 4.61, "magnetic_order": "none"}, "notes_on_the_results": {"notes": ["With 2% less and more volume (steps of 0.02 in ln V), and the shape and atoms relaxed, the pressure changes by +1.34 and −1.29 GPa, which is a bulk modulus of 65.7 GPa. Each 1% of volume changes a by 0.30%, b by 0.28% and c by 0.30%, and the angles too.", "The r²SCAN gap changes by +64 meV when squeezed and by −62 meV when stretched, so dE/d ln V is −3.16 eV and dE/dP is 48.1 meV per GPa.", "The least direct gap changes by +73 meV when squeezed and by −71 meV when stretched, so its dE/d ln V is −3.60 eV and its dE/dP is 54.8 meV per GPa."]}, "run_times": {"this_property": ["r²SCAN relaxation in a fixed cell, 11 runs (26 atoms, 128 k-points): from 36 s (4 steps) to 61 s (5 steps) on 16 vCPUs, summing to 8.6 min.", "r²SCAN single point with band energies, 3 runs (26 atoms, 40 k-points, bands at 75 k-points): 13 to 18 s each on 16 vCPUs (AMD EPYC), summing to 48 s.", "Together these used 2.5 vCPU-hours."]}}